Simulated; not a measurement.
{"formula": "TlCuTiTe3", "space_group": "P2_1/m", "property": "relaxed structure and formation energy", "method": {"name": "r²SCAN+rVV10", "program": "our DFT code", "known_error": "On compounds with a large volume per atom in our tests, it missed measured formation enthalpies by 0.06 eV per atom and volumes by 1.7% on average. Its competing phases and elements may have used any of our builds. Put on one zero, their energies agreed within 0.13 meV per atom in nine of ten, but about one magnetic run in fifty ended in another state."}, "notes": ["A learned potential took the relaxation's first steps, and DFT finished it. No distortion of lower symmetry was looked for, except any that an order of spins or orbitals brings, so the crystal may be unstable against one.", "The values with spin–orbit coupling rest on a further run, with no atom moved. All the others leave it out. In our tests on six compounds, our DFT code and VASP differed by 0.01 eV per atom on average in the coupling's effect on the formation energy.", "The hull is built from a list of measured and predicted phases of these elements, in the same method. Most of those were relaxed by a learned potential and then loosely by DFT, which in a few left the potential's cell as it was.", "In our tests the cohesive energies of 22 transition metals missed by 0.4 eV per atom on average, and a compound carries its elements' errors in proportion.", "Without spin–orbit coupling, which lowers free atoms of Tl, Pb, Bi and Po, the cohesive energy is too high.", "A label such as Te1 counts that element's sites, in the structure's order.", "The formation energy is relative to hcp Tl, fcc Cu, ω-Ti (lower in r²SCAN+rVV10 than its usual form) and trigonal Te.", "Our list of phases has no other structure of this formula, so none was compared.", "Its two gaps alone don't show whether spin–orbit coupling has inverted the bands.", "r²SCAN+rVV10 puts Cu's and Ag's filled d levels too high, so such a compound's gap is typically 0.6 to 1.1 eV too narrow, and can close."], "caution": "Some of these results are doubtful; see the notes after them.", "values": {"formation_energy_eV_per_atom": -0.546, "energy_above_hull_meV_per_atom": 0, "cohesive_energy_eV_per_atom": 3.7, "band_gap_eV": 0.14, "gap_is_direct": false, "least_direct_gap_eV": 0.18, "density_g_per_cm3": 7.16, "volume_Å3_per_atom": 27.01, "magnetic_order": "none", "formation_energy_with_spin_orbit_eV_per_atom": -0.519, "band_gap_with_spin_orbit_eV": 0.06, "least_direct_gap_with_spin_orbit_eV": 0.11, "dimensions_of_bonding": 3, "is_polar": false, "nearest_neighbours_Å": {"Cu–Te": 2.58, "Ti–Te": 2.68, "Tl–Te": 3.32}, "neighbours": {"Tl": "7 Te at 3.32 to 3.69 Å [1 more Te at 4.22 Å]", "Cu": "4 Te (1 at 2.58, 2 at 2.61 and 1 at 2.65 Å), 2 Cu at 2.82 Å and 2 Ti at 3.07 Å [CuTe₄ tetrahedron, angles 99 to 115°]", "Ti": "6 Te at 2.68 to 2.86 Å and 2 Cu at 3.07 Å [TiTe₆ octahedron, angles 76 to 105°]", "Te1": "1 Cu at 2.58 Å, 2 Ti at 2.77 Å and 2 Tl at 3.45 Å", "Te2": "3 Cu (2 at 2.61 and 1 at 2.65 Å), 1 Ti at 2.68 Å and 3 Tl (2 at 3.50 and 1 at 3.69 Å)", "Te3": "3 Ti (2 at 2.84 and 1 at 2.86 Å) and 2 Tl at 3.32 Å"}, "shortest_distances_of_other_pairs_Å": {"Tl–Tl": 3.97, "Ti–Ti": 3.97}, "lowest_mixture_of_other_formulas": [{"formula": "Tl2Cu2TiTe4", "space_group": "C222", "share_of_atoms": 0.75, "formation_energy_eV_per_atom": -0.448, "structure_is_by_analogy": true}, {"formula": "TiTe2", "space_group": "P-3m1", "share_of_atoms": 0.25, "formation_energy_eV_per_atom": -0.83, "structure_is_from": "the Materials Project"}], "energy_above_that_mixture_meV_per_atom": -2}, "structure": {"cell": {"a": 8.504, "b": 3.973, "c": 10.364, "beta": 112.23}, "sites": [["Tl", "2e", 0.2195, 0.25, 0.2115], ["Cu", "2e", 0.4222, 0.25, 0.8994], ["Ti", "2e", 0.79, 0.25, 0.3255], ["Te", "2e", 0.4247, 0.25, 0.6509], ["Te", "2e", 0.7509, 0.25, 0.0563], ["Te", "2e", 0.9548, 0.25, 0.6222]], "relaxed_in": "r²SCAN+rVV10", "before_relaxation": {"source": "a calculated one from the Materials Project", "space_group": "P2_1/m", "cell": {"a": 8.705, "b": 3.98, "c": 10.575, "beta": 113.42}, "sites": [["Tl", "2e", 0.2165, 0.25, 0.2164], ["Cu", "2e", 0.4203, 0.25, 0.8995], ["Ti", "2e", 0.7889, 0.25, 0.3223], ["Te", "2e", 0.4221, 0.25, 0.6543], ["Te", "2e", 0.7509, 0.25, 0.0562], ["Te", "2e", 0.9561, 0.25, 0.6182]]}}, "notes_on_the_results": {"notes": ["With a gap as narrow as this crystal's, r²SCAN+rVV10 can put the wrong valley lowest, as it does in Ge.", "Through its 7 Te, Tl shares faces with 2 Tl and 1 Ti, edges with 2 Tl, 3 Cu and 1 Ti, and corners with 5 Cu and 8 Ti. Through its 4 Te, Cu shares edges with 3 Tl, 2 Cu and 2 Ti, and corners with 5 Tl, 2 Cu (Cu–Te–Cu 99°) and 1 Ti. Through its 6 Te, Ti shares a face with 1 Tl, edges with 1 Tl, 2 Cu and 4 Ti, and corners with 8 Tl and 1 Cu.", "The relaxed crystal is itself among the listed phases, one from the Materials Project, and the Materials Project or the COD lists a sample in its space group.", "No lower state came from starting with parallel or opposed spins.", "The band gap is indirect, from the zone-boundary point k = (0.5, 0, −0.5) to a point near k = (0.2, 0, 0). The least direct gap lies at a point near k = (0.24, 0, −0.33). Here k is in the reciprocal axes of the conventional cell."]}, "run_times": {"relaxation_and_ground_state": ["Our DFT code, r²SCAN+rVV10 single point, 5 runs (12 atoms): from 15 s (48 k-points, light settings) to 33 s (32 k-points, spin-polarised) on 4 vCPUs (AMD EPYC), summing to 96 s.", "Our DFT code, r²SCAN+rVV10 single point, 11 runs: from 8 s (12 atoms, 48 k-points, spin-polarised, light settings) to 18 s (24 atoms, 24 k-points, spin-polarised, light settings) on 16 vCPUs (AMD EPYC), summing to 2.7 min.", "Our DFT code, r²SCAN+rVV10 relaxation, 2 runs (12 atoms): 11 s (120 k-points, 2 steps) and 25 s (60 k-points, 8 steps) on 16 vCPUs (AMD EPYC).", "Our DFT code, r²SCAN+rVV10 single point with band energies, 2 runs (12 atoms, 72 k-points): 14 s (bands at 32 k-points) and 19 s (bands at 143 k-points) on 16 vCPUs (AMD EPYC).", "Our DFT code, r²SCAN+rVV10 single point with band energies (12 atoms, 72 k-points, bands at 10 k-points): 22 s on 4 vCPUs (AMD EPYC).", "Our DFT code, r²SCAN+rVV10+SOC single point with band energies, 2 runs (12 atoms, 48 k-points): 21 s (with a search for the band edges over many further k-points) and 25 s (bands at 14 k-points) on 16 vCPUs (AMD EPYC).", "Together these used 81 vCPU-minutes."]}}